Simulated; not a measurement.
{"formula": "MnP3O9", "space_group": "Pccn", "property": "electric field gradients and quadrupole couplings", "method": {"name": "r²SCAN+U (U = 1.7 eV on Mn)", "program": "dft", "known_error": "In our tests on 74 crystals, none a known magnet or with a U, 83 quadrupole couplings lay typically 10% from the measured ones, but small ones can be far off, and in four salts with nearly degenerate d orbitals Fe's Mössbauer splittings were mostly 1.6 to 3 times too large."}, "notes": ["The gradients are for atoms at rest. Vzz is the tensor's principal value of largest size. A coupling is the size of eQVzz/h, for the isotope's tabulated quadrupole moment Q (Stone, IAEA, INDC(NDS)-0833, 2021). A site's number counts its element's sites in the structure's order.", "The gradients are those of the magnetic state, whose order, uneven filling of the orbitals or slight distortion can give a site a gradient or an asymmetry that the structure's symmetry forbids. Where it makes a site's atoms differ, the largest is given. An NQR line leaves out the hyperfine field of that order, which would split it.", "The remaining notes are on the crystal's structure and ground state.", "In our tests on oxides, the gap in r²SCAN with a U missed measured ones by 0.5 eV on average, and was about as often too wide as too narrow.", "r²SCAN+U can choose the wrong magnetic order, or give one to a crystal that really has none."], "caution": "The crystal's structure or ground state is in some doubt; see the notes after the results.", "values": {"sites": {"Mn": {"Vzz_1e21_V_per_m2": -6.23, "asymmetry": 0.15, "Vzz_axis": "at 88° to its shortest bond (to O)", "isotope": "55Mn", "quadrupole_coupling_size_MHz": 49.7, "highest_NQR_line_MHz": 14.9}, "P1": {"Vzz_1e21_V_per_m2": -5.63, "asymmetry": 0.32}, "P2": {"Vzz_1e21_V_per_m2": -6.91, "asymmetry": 0.6}, "O1": {"Vzz_1e21_V_per_m2": 13.5, "asymmetry": 0.42, "isotope": "17O", "quadrupole_coupling_size_MHz": 8.36, "highest_NQR_line_MHz": 2.43}, "O2": {"Vzz_1e21_V_per_m2": 15.0, "asymmetry": 0.16, "isotope": "17O", "quadrupole_coupling_size_MHz": 9.27, "highest_NQR_line_MHz": 2.77}, "O3": {"Vzz_1e21_V_per_m2": 10.8, "asymmetry": 0.21, "isotope": "17O", "quadrupole_coupling_size_MHz": 6.66, "highest_NQR_line_MHz": 1.98}, "O4": {"Vzz_1e21_V_per_m2": 10.5, "asymmetry": 0.15, "isotope": "17O", "quadrupole_coupling_size_MHz": 6.53, "highest_NQR_line_MHz": 1.95}, "O5": {"Vzz_1e21_V_per_m2": 8.7, "asymmetry": 0.15, "isotope": "17O", "quadrupole_coupling_size_MHz": 5.38, "highest_NQR_line_MHz": 1.61}}}, "structure": {"cell": {"a": 6.407, "b": 10.729, "c": 9.71}, "sites": [["Mn", "4a", 0, 0, 0], ["P", "4c", 0.25, 0.25, 0.0834], ["P", "8e", 0.1333, 0.6357, 0.7855], ["O", "4d", 0.25, 0.75, 0.2119], ["O", "8e", 0.0932, 0.1925, 0.6903], ["O", "8e", 0.1095, 0.5338, 0.6809], ["O", "8e", 0.1518, 0.1525, 0.995], ["O", "8e", 0.2345, 0.6016, 0.9167]], "relaxed_in": "r²SCAN+U (U = 1.7 eV on Mn)", "starting_structure": "a calculated one from the Open Quantum Materials Database"}, "ground_state": {"method": "r²SCAN+U", "program": "dft", "energy_above_hull_meV_per_atom": 0, "magnetic_order": "antiferromagnetic"}, "notes_on_the_results": {"notes": ["By Löwdin's projections, Mn's d orbitals hold 4.90 electrons, and dxy + dx²−y² − (dxz + dyz)/2 − dz² is −0.49, with z along the axis of Vzz. These counts move charge from anions to cations, so they compare only between sites with like neighbours, and to about 0.03 electron. A positive imbalance makes Vzz more positive, but uneven p orbitals, which aren't counted, often outweigh it.", "The remaining notes are on the crystal's structure and ground state.", "The electrons with a U may settle in several states, and this is the lowest that a search found in this cell."]}, "run_times": {"this_property": ["r²SCAN+U single point with electric field gradients (52 atoms, 60 k-points, spin-polarised): 73 s on 16 vCPUs (AMD EPYC).", "r²SCAN+U single point (52 atoms, 60 k-points, spin-polarised): 92 s on 16 vCPUs (AMD EPYC).", "Together these used 44 vCPU-minutes."]}}